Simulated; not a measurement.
{"material": "amorphous Si₅₀N₃₅H₁₅ at 2.273 g/cm³", "family": "covalent amorphous films", "design": {"base": "Si", "second": "N", "second_percent": 35, "third": "H", "third_percent": 15, "fourth": null, "fourth_percent": 0, "packing": 86}, "nominal_atomic_percent": {"H": 15.0, "N": 35.0, "Si": 50.0}, "method": "One cell of this glass, which learned potentials quenched from the melt and DFT then relaxed. One cell's values scatter about the glass's. Springs hindered gas molecules from forming while it was hot, and where there is Si they also hinder any O from bonding to C or H. The density is an input. So fast a quench leaves far more dangling bonds than a real film has, and the composition may really crystallise or unmix. VASP then calculated the cells in r²SCAN+rVV10 at one k-point, without spin. A cell counts as relaxed if no force is over 0.15 eV/Å. A learned potential proposes how the ions follow a strain or a field, and directions in which it slides are pinned. That can leave one cell's modulus a fifth too high. The moduli are Voigt's averages, an upper bound. Neighbours are counted within 0.4 Å of the sum of their covalent radii but not across four-membered rings, and their means are over the atoms other than hydrogen. The mean bond length averages each kind of bond's median, and leaves out bonds to hydrogen. The formation energy is from the elements' crystals and molecules, whose runs had their own cutoff and k-meshes, with no correction. The electrons' responses are plain r²SCAN's. The spectrum is of independent electrons on a finer mesh, with the empty bands raised by HSE06's shift. The index is at 633 nm, from ε∞ in a finite field, with that spectrum's dispersion. A defect's absorption can pull a cell's index below √ε∞.", "check_against_measurements": {"summary": "Against measurements on deposited films, at their measured densities, this method's mean error, and its root-mean-square error in a change, were: Young's modulus 15% high and 31% (9 cases, and 4 with no value); index 31% high and 76% (10 cases, and 7 with no value); dielectric constant κ 4% low and 23% (13 cases, and 1 with no value). Over amorphous materials of all sorts, they were 1% high and 2% for 50 bond lengths, and 1% high and 13% for 53 coordination numbers. The index did no better than predicting no change. No formation energy or thermal conductivity was compared.", "properties": {"Young's modulus": {"bar": "missed, with an error in a change of 31%, against a bar of 22% and 143% for predicting no change", "least_change_taken_as_resolved": "37%"}, "dielectric constant κ": {"bar": "missed, with an error in a change of 23%, against a bar of 15% and 40% for predicting no change", "least_change_taken_as_resolved": "27%"}, "mean bond length": {"bar": "missed, with an error in a change of 2.7% among films, against a bar of 2% and 22% for predicting no change", "least_change_taken_as_resolved": "4%"}, "mean coordination number": {"bar": "missed, with an error in a change of 13% (15% among films), against a bar of 10% and 69% for predicting no change", "least_change_taken_as_resolved": "17%"}}, "failed": {"refractive index": "an error in a change of 76%, against a bar of 3.5% and 18% for predicting no change"}}, "atoms_in_the_cell": {"H": 17, "N": 39, "Si": 56}, "density_g_per_cm3": 2.273, "youngs_modulus_gpa": 137.064, "mean_coordination": 3.526, "mean_bond_length_angstrom": 1.931, "formation_energy_ev_per_atom": -0.542, "pressure_gpa": -4.662, "static_dielectric_constant": 8.781, "refractive_index": 2.72, "bulk_modulus_gpa": 77.698, "shear_modulus_gpa": 56.826, "electronic_dielectric_constant": 5.737, "hse06_gap_between_levels_at_gamma_ev": 2.064, "failures": [], "structure_from_the_learned_potential": {"cubic_cell_side_angstrom": 11.599, "positions_angstrom": {"H": [[11.558, 2.835, 1.36], [4.165, 6.763, 2.334], [5.15, 3.913, 8.014], [9.917, 4.159, 3.257], [7.121, 3.649, 3.171], [10.962, 2.682, 4.121], [7.967, 5.46, 3.609], [2.898, 1.482, 0.078], [0.959, 7.642, 7.708], [0.397, 9.371, 10.741], [2.657, 2.369, 4.399], [7.023, 0.78, 3.061], [3.155, 7.228, 10.36], [7.575, 3.808, 1.26], [5.461, 9.808, 3.891], [10.259, 4.803, 10.458], [6.834, 7.548, 4.133]], "N": [[0.541, 8.305, 3.398], [10.523, 9.279, 5.553], [8.515, 6.558, 5.839], [4.747, 11.352, 1.962], [1.552, 0.379, 9.643], [9.296, 5.784, 1.369], [4.986, 5.118, 3.79], [4.098, 1.406, 9.304], [6.458, 3.746, 5.721], [2.332, 2.972, 7.924], [8.765, 10.845, 2.099], [9.93, 8.341, 9.667], [9.365, 7.697, 3.359], [0.567, 6.787, 10.194], [1.834, 9.596, 5.559], [10.908, 7.858, 0.931], [6.545, 6.23, 1.558], [4.928, 8.672, 0.973], [3.528, 10.605, 11.025], [3.653, 4.704, 6.139], [2.414, 6.685, 4.564], [0.968, 4.228, 5.411], [2.517, 4.746, 10.576], [3.174, 9.05, 3.064], [9.692, 4.073, 6.063], [3.564, 11.541, 4.468], [0.325, 5.708, 2.707], [11.156, 6.522, 5.238], [2.085, 7.295, 1.0], [1.314, 5.142, 8.099], [10.342, 6.24, 7.937], [2.541, 0.087, 7.191], [5.126, 2.175, 3.599], [0.324, 2.89, 9.896], [4.344, 1.985, 6.368], [4.372, 4.393, 1.091], [0.287, 10.009, 7.968], [11.039, 3.611, 0.966], [8.055, 8.398, 0.802]], "Si": [[7.721, 5.337, 10.0], [2.064, 4.295, 6.784], [10.727, 8.006, 4.387], [3.318, 1.571, 7.727], [8.759, 1.981, 10.462], [0.058, 1.23, 9.349], [5.701, 1.195, 2.252], [3.511, 8.015, 1.715], [7.795, 5.187, 0.786], [6.721, 10.971, 10.86], [8.474, 10.16, 0.613], [10.599, 3.444, 10.911], [5.405, 10.008, 6.48], [3.038, 0.618, 10.494], [6.401, 7.676, 0.552], [10.542, 4.801, 2.1], [8.088, 3.255, 6.418], [5.679, 6.389, 10.285], [3.167, 10.704, 5.928], [0.389, 6.515, 8.444], [5.962, 3.669, 4.056], [4.243, 10.43, 3.338], [9.071, 6.974, 8.89], [11.136, 3.13, 5.517], [5.844, 10.097, 8.791], [10.222, 9.846, 8.698], [8.838, 1.13, 5.67], [9.893, 11.51, 10.357], [7.457, 10.853, 5.621], [4.241, 4.507, 11.015], [9.076, 9.502, 6.609], [3.995, 5.977, 5.03], [4.891, 10.368, 0.483], [8.26, 11.457, 3.528], [1.627, 3.897, 9.275], [1.779, 10.733, 8.478], [11.218, 8.109, 10.825], [11.06, 1.022, 6.681], [0.237, 10.223, 6.207], [5.289, 2.574, 9.971], [8.102, 6.792, 4.185], [6.666, 1.596, 0.007], [7.735, 7.582, 7.018], [5.388, 7.641, 6.466], [4.914, 7.888, 8.752], [5.09, 5.448, 2.094], [0.596, 7.289, 1.967], [4.952, 3.611, 6.606], [7.469, 3.193, 8.876], [3.629, 9.704, 9.472], [9.982, 5.786, 6.296], [9.341, 7.503, 1.614], [3.886, 1.623, 4.691], [2.085, 6.431, 10.958], [2.025, 8.44, 4.248], [0.854, 5.709, 4.441]]}}, "structure_relaxed_by_dft": {"cubic_cell_side_angstrom": 11.599, "positions_angstrom": {"H": [[0.159, 2.978, 1.309], [4.154, 6.762, 2.348], [5.149, 3.892, 8.049], [9.899, 4.144, 3.271], [7.14, 3.69, 3.17], [10.97, 2.68, 4.118], [7.927, 5.474, 3.627], [2.943, 1.492, 0.092], [0.975, 7.652, 7.68], [0.417, 9.388, 10.776], [2.639, 2.355, 4.357], [7.128, 0.899, 3.025], [3.219, 7.207, 10.467], [7.575, 3.766, 1.262], [5.467, 9.756, 3.917], [10.203, 4.798, 10.453], [6.822, 7.59, 4.16]], "N": [[0.521, 8.313, 3.402], [10.497, 9.288, 5.556], [8.515, 6.57, 5.853], [4.814, 11.324, 1.97], [1.547, 0.372, 9.663], [9.274, 5.765, 1.384], [4.966, 5.118, 3.797], [4.093, 1.422, 9.303], [6.451, 3.754, 5.736], [2.33, 2.971, 7.924], [8.702, 10.83, 2.054], [9.951, 8.344, 9.646], [9.35, 7.695, 3.357], [0.59, 6.815, 10.182], [1.814, 9.623, 5.545], [10.896, 7.829, 0.921], [6.517, 6.205, 1.55], [4.937, 8.657, 0.974], [3.535, 10.595, 11.024], [3.647, 4.714, 6.154], [2.407, 6.699, 4.568], [0.96, 4.236, 5.42], [2.528, 4.746, 10.563], [3.171, 9.055, 3.065], [9.696, 4.085, 6.064], [3.588, 11.536, 4.467], [0.306, 5.712, 2.726], [11.15, 6.532, 5.238], [2.074, 7.284, 1.025], [1.319, 5.143, 8.102], [10.352, 6.237, 7.944], [2.531, 0.081, 7.197], [5.152, 2.164, 3.594], [0.317, 2.898, 9.89], [4.32, 1.996, 6.353], [4.384, 4.339, 1.095], [0.272, 10.027, 7.961], [11.078, 3.647, 0.955], [8.039, 8.375, 0.782]], "Si": [[7.711, 5.354, 10.017], [2.062, 4.295, 6.789], [10.706, 8.014, 4.393], [3.312, 1.567, 7.724], [8.761, 1.967, 10.475], [0.059, 1.236, 9.34], [5.74, 1.194, 2.243], [3.509, 8.013, 1.721], [7.776, 5.158, 0.802], [6.724, 10.948, 10.8], [8.478, 10.147, 0.562], [10.598, 3.449, 10.914], [5.388, 9.979, 6.477], [3.046, 0.617, 10.501], [6.396, 7.655, 0.551], [10.536, 4.793, 2.115], [8.094, 3.262, 6.422], [5.653, 6.356, 10.293], [3.169, 10.699, 5.933], [0.403, 6.528, 8.433], [5.974, 3.678, 4.059], [4.27, 10.412, 3.347], [9.08, 6.974, 8.894], [11.134, 3.135, 5.519], [5.886, 10.036, 8.766], [10.2, 9.856, 8.668], [8.803, 1.121, 5.69], [9.881, 11.507, 10.335], [7.375, 10.866, 5.548], [4.244, 4.494, 11.019], [9.022, 9.545, 6.577], [3.99, 5.991, 5.044], [4.906, 10.359, 0.475], [8.296, 11.433, 3.514], [1.631, 3.895, 9.277], [1.774, 10.721, 8.499], [11.231, 8.127, 10.825], [11.069, 1.034, 6.702], [0.22, 10.246, 6.196], [5.302, 2.59, 9.942], [8.085, 6.807, 4.202], [6.647, 1.572, 11.588], [7.742, 7.603, 7.043], [5.385, 7.626, 6.485], [4.927, 7.868, 8.781], [5.068, 5.421, 2.097], [0.581, 7.287, 1.978], [4.942, 3.615, 6.623], [7.489, 3.2, 8.887], [3.623, 9.662, 9.468], [9.985, 5.798, 6.3], [9.328, 7.488, 1.611], [3.883, 1.624, 4.672], [2.091, 6.429, 10.973], [2.009, 8.451, 4.244], [0.849, 5.719, 4.446]]}}, "run_times": ["melt and quenches on learned NEPs in LAMMPS, and an anneal on PET-MAD-S 1.6, 6 runs (112 atoms): 2,722 to 2,880 s each on 4 vCPUs (Intel Xeon).", "r²SCAN+rVV10 relaxation in VASP, 6 runs (112 atoms): 470 to 1,614 s each on 16 vCPUs (AMD EPYC, Intel Xeon).", "r²SCAN response to a field in VASP, 4 runs (112 atoms): 1,393 to 2,874 s each on 16 vCPUs (AMD EPYC, Intel Xeon).", "r²SCAN response to a field in VASP (again, by damped steps, as the Born charges had missed their sum rule), 2 runs (112 atoms): 1,829 to 5,872 s each on 16 vCPUs (AMD EPYC, Intel Xeon).", "r²SCAN+rVV10 force constants in VASP, 4 runs (112 atoms): 749 to 994 s each on 16 vCPUs (AMD EPYC, Intel Xeon).", "r²SCAN+rVV10 elastic constants in VASP, 6 runs (112 atoms): 845 to 2,020 s each on 16 vCPUs (AMD EPYC, Intel Xeon).", "HSE06 levels in VASP, 4 runs (112 atoms): 119 to 176 s each on 16 vCPUs (AMD EPYC, Intel Xeon).", "r²SCAN optical spectrum in VASP, 4 runs (112 atoms): 587 to 906 s each on 16 vCPUs (AMD EPYC)."]}